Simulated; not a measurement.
{"formula": "BaSi4O9", "space_group": "P321", "property": "point defect", "of": {"defect": "O vacancy", "site": ["O", "6g", 0.1114, 0.7863, 0.33]}, "method": {"name": "r²SCAN supercell at one k-point, searched from several starting structures in PBEsol, corrected for its size, and set against HSE06's band edges", "program": "VASP 6.6.1, with our DFT code for the band edges and the permittivity, and pydefect 0.10.1 for the correction", "known_error": "Seven anion vacancies' levels were 0.6 eV from measured ones on average; formation energies were 0.5 eV off for Schottky and Frenkel pairs, nearly all in halides, and a like calculation of neutral oxygen vacancies was 0.8 eV off."}, "notes": ["The remaining notes are on the crystal's structure and ground state.", "The measured crystal that matches it was made under high pressure, and may be only metastable at normal pressure.", "A real form can lie above another if it is made at high pressure or temperature. DFT can also misrank two forms, as r²SCAN puts rutile above anatase, and hcp Co above bcc.", "The gap in r²SCAN is typically 20 to 30% too narrow, by our tests."], "caution": "Some of these results are doubtful; see the notes after them.", "values": {"host_band_gap_eV": 6.45, "stable_charges": [2, 0, -1, -2], "transition_levels": [{"charges": "+2/0", "above_valence_band_eV": 3.5, "below_conduction_band_eV": 2.95}, {"charges": "0/-1", "above_valence_band_eV": 5.98, "below_conduction_band_eV": 0.48}, {"charges": "-1/-2", "above_valence_band_eV": 6.36, "below_conduction_band_eV": 0.09}], "formation_energy_with_fermi_level_at_valence_band_top_eV": {"+2": -5.43, "+1": -1.21, "0": 1.57, "-1": 7.55, "-2": 13.91}, "formation_energy_with_fermi_level_in_mid_gap_eV": 1.02, "growth_for_these_energies": {"favours_the_defect": "most", "chemical_potentials_from_elements_at_0_K_eV": {"O": -4.53}, "in_equilibrium_with": ["the phases into which the crystal would decompose, in its place", "elemental Si", "solid SiO₂ from the Materials Project"]}, "opposite_growth": {"chemical_potentials_from_elements_at_0_K_eV": {"O": -1.1}, "in_equilibrium_with": ["the phases into which the crystal would decompose, in its place", "O₂ gas at 1000 K and 1 bar"], "adds_to_formation_energy_eV": 3.43}, "unpaired_electrons": {"+2": 0, "0": 0, "-1": 1, "-2": 0}, "capture_of_a_carrier": {"charge_before": -1, "captures": "hole", "zero_phonon_line_eV": 5.98, "relaxation_energy_eV": 1.52, "mean_phonon_energy_meV": 71, "huang_rhys_factor": 21.3, "classical_barrier_to_nonradiative_capture_eV": 3.26, "emission_peak_if_radiative_eV": 4.45, "emission_width_at_300_K_eV": 0.83}}, "structure": {"cell": {"a": 11.266, "c": 4.487}, "sites": [["Ba", "3e", 0.3343, 0, 0], ["Si", "1a", 0, 0, 0], ["Si", "2d", "1/3", "2/3", 0.9032], ["Si", "3f", 0.8188, 0, 0.5], ["Si", "6g", 0.1477, 0.6649, 0.4125], ["O", "3f", 0.5289, 0, 0.5], ["O", "6g", 0.0713, 0.1491, 0.7657], ["O", "6g", 0.1114, 0.7863, 0.33], ["O", "6g", 0.186, 0.6018, 0.1308], ["O", "6g", 0.2586, 0.7406, 0.6759]], "relaxed_in": "r²SCAN", "starting_structure": "a measured one from the Crystallography Open Database"}, "ground_state": {"method": "r²SCAN", "program": "our DFT code", "energy_above_hull_meV_per_atom": 30, "magnetic_order": "none"}, "notes_on_the_results": {"notes": ["Charges from +2 to −2 were calculated, in a supercell of 126 atoms whose images lie 11.3 Å apart. There, at one mean-value k-point, away from Γ, VASP relaxed 15 defect structures with PBEsol, and then, with r²SCAN, the best at each charge that the defect held. A relaxation stops, often at its first step in the second functional, once it is predicted to gain under 4 meV more in the first or 8 meV in the second, and that gain is counted. One that runs out of steps may have up to 50 meV left. The size correction (after Kumagai and Oba) uses a static permittivity of 8.3 to 9.2 by axis. Of three sites it is on the one that is lowest at a charge of +2, by 0.19 and 0.81 eV in PBEsol. Its other charges were started only there, and on another site its levels may differ. Of the five sites that O has, only three were calculated.", "Aligned by the mean electrostatic potential, HSE06's valence-band top lies 0.86 eV below r²SCAN's, and its conduction-band bottom 0.31 eV above r²SCAN's, whose gap is 5.29 eV with the supercell's settings. Unless it is said below, a deep level stays put while those edges move, so its depth changes by that edge's shift.", "The level (+2/0) takes more than one electron at once (negative U), and there the charge +1 lies 0.72 eV higher.", "At a charge of +2, its 2 nearest Si (at first 1.66 Å away) move about 0.75 Å outwards. At a charge of 0, its 2 nearest Si (at first 1.66 Å away) move about 0.15 Å inwards. At a charge of −1, with one unpaired electron and 67% of the atoms' spin on two Si and one O, its 2 nearest Si (at first 1.66 Å away) move by 0.1 to 0.3 Å inwards. At a charge of −2, its 2 nearest Si (at first 1.66 Å away) move about 0.15 Å inwards.", "These energies put the crystal 30 meV per atom above its competing phases of other formulas, which is within the functional's error, so it is taken as level with them, which narrows the chemical potentials' range or fixes them.", "At a charge of −1 the defect can capture a hole from the valence-band top, which frees 5.98 eV. The atoms then move, by 3.6 amu^½ Å in mass-weighted distance, and give 1.52 eV to phonons, so the emission peaks at 4.45 eV. Of that relaxation, 0.38 eV is the correction for the cell's size, mostly for the ions' polarisation beyond it. The motion and its forces are only those within the cell. By the forces that set off that motion, the phonons' mean energy is 71 meV, and so the Huang–Rhys factor is 21. That makes the band 0.78 eV wide at half its height in the cold, and 0.83 eV at 300 K. The two states' parabolas cross 3.3 eV up, which is the classical barrier to capture without light. Any error in HSE06's gap passes into these energies. Stiff modes rule the phonons' mean energy, so the Huang–Rhys factor is a lower bound. The hole is taken from its band's edge, though by this method it first traps itself in this crystal, by 0.83 eV, which would lower the zero-phonon line by as much. In our tests in GaN, this method's emission peaks were 0.15 to 0.9 eV too low.", "That near the conduction-band bottom, and at so high a charge, (−1/−2) may not lie in the gap at all, given the error of the correction for the cell's size.", "O₂ is taken as no richer than at 1000 K and 1 bar, and all else is at 0 K. With the Fermi level less than 2.71 eV above the valence-band top its energy is below zero, so it would form until it had pushed the Fermi level back.", "The level (−1/−2) lies inside r²SCAN's own conduction band, and would leave the gap if it moved with that edge to HSE06's. HSE06 often makes so wide a gap too narrow, by a few tenths of an eV or, in the widest, by over 2 eV, so levels may lie further from one edge or both than is given, and one just inside the true gap may be missed. The edges' error also passes into the formation energies of charged states, and of those with a shallow or localised carrier.", "The remaining notes are on the crystal's structure and ground state.", "The crystal's relaxation began in space group P3 with 42 atoms in the primitive cell, and ended within 0.03 Å of the higher symmetry of space group P321.", "Another structure of this formula, one from the Materials Project in space group P-6c2, lies 21 meV per atom below the crystal."]}, "run_times": {"this_property": ["Our DFT code, r²SCAN single point (42 atoms, 20 k-points): 67 s on 4 vCPUs (AMD EPYC 7R43).", "Our DFT code, HSE06 single point with band energies (42 atoms, 20 k-points, bands at 1 k-point): 3.0 min on 16 vCPUs (AMD EPYC).", "Our DFT code, r²SCAN single point with band energies (42 atoms, 45 k-points, bands at 4 k-points): 14 s on 16 vCPUs (AMD EPYC).", "Our DFT code, r²SCAN DFPT Γ-point phonons, permittivity and Born charges with their ground state (42 atoms, 20 k-points, further k-points of its own for the field's response): 2.5 min on 16 vCPUs (AMD EPYC).", "pydefect, finite-size charge corrections, 17 runs: 2 to 3 s each on 4 vCPUs (AMD EPYC), summing to 47 s.", "Its runs, timed or not, include those on the perfect crystal, and any on an element, but not those behind its hull of competing phases."]}}